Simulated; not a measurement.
{"formula": "NiHf2S4", "space_group": "Fd-3m", "property": "plasma frequency and Fermi velocity", "method": {"name": "r²SCAN", "program": "The DFT code and BoltzTraP2 26.3.1", "known_error": "In our tests on 28 metals, its plasma frequencies missed the measured ones by 13% in the median and were mostly too high, most of all in the magnets Fe and FeSn, at 1.7 and 2.6 times the measured."}, "notes": ["BoltzTraP2 interpolated the bands from 455 irreducible k-points. The sums over the Fermi surface are at 300 K, without spin–orbit coupling. The plasma frequency is Drude's, unscreened. All electrons are taken to have one mean free path λ, which isn't calculated. Correlations that make electrons heavier are left out."], "caution": "Some of these results are doubtful; see the notes after them.", "structure": {"origin_choice": 2, "cell": {"a": 10.208}, "sites": [["Ni", "8a", 0.125, 0.125, 0.125], ["Hf", "16d", 0.5, 0.5, 0.5], ["S", "32e", 0.2498, 0.2498, 0.2498]], "relaxed_in": "r²SCAN", "starting_structure": "a calculated one from the Alexandria database"}, "values": {"plasma_frequency_eV": 1.14, "rms_fermi_velocity_1e5_m_per_s": 2.3, "resistivity_times_mean_free_path_1e-16_ohm_m2": 92.8}, "ground_state": {"method": "r²SCAN", "program": "dft", "energy_above_hull_meV_per_atom": 72, "magnetic_order": "none"}, "notes_on_the_results": {"notes": ["On their own k-mesh, these sums have 0.18 states per eV and atom at the Fermi level.", "In this method it has few carriers, whose number rests on a slight overlap of the bands, so these figures are only rough.", "The remaining notes are on the crystal's structure and ground state.", "Another structure of this formula, one built by analogy with a form of NiZr₂S₄, in space group Cm, lies 59 meV per atom below the crystal."]}, "run_times": {"this_property": ["r²SCAN single point with band energies, 2 runs (14 atoms, 6×6×6 k-mesh): 10 s (bands at 20 k-points) and 13 s (bands at 35 k-points) on 4 vCPUs (AMD EPYC).", "r²SCAN single point with band energies, 7 runs (14 atoms, 6×6×6 k-mesh): from 12 s to 49 s (both of those: bands at 320 k-points) on 16 vCPUs, summing to 3.5 min.", "BoltzTraP2, band interpolation and Boltzmann transport, 5 runs (14 atoms, 7 bands): from 4 s (20 irreducible k-points) to 8 s (455 irreducible k-points) on 4 vCPUs (AMD EPYC), summing to 25 s.", "Together these used 59 vCPU-minutes."]}}